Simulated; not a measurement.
{"formula": "NiTeO4", "space_group": "P2/m", "property": "orbital make-up of the electronic states", "method": {"name": "r²SCAN+U+rVV10 (U = 2.4 eV on Ni), with Löwdin's projections of the states", "program": "our DFT code", "known_error": "In our tests on eleven compounds of Cr to Ni, VASP's U, which acts on other orbitals than our DFT code's, gave the d states 1 to 9 points more of the valence edge, in one made the lowest empty state another band's, and moved the d states' centre up by up to 0.4 eV and the anion's p down by up to 0.6 in the five where those were compared, while another choice of orbitals often changes a share by 10 to 60% of itself."}, "notes": ["Our DFT code projects the states on free atoms' orbitals, made orthogonal by Löwdin's method, and our own script averages over energy, so counts and shares are approximate.", "A shell's centre is the mean energy of the middle 80% of its filled states, over all its element's atoms, and its marks are the means around their 10% and 90% points. Its count includes its share of the bonds, so a formally empty shell has one too.", "What a shell has below the lowest energy that is counted, as in the 2s bands of N, O and F, is left out, so its count can be short.", "Energies are from the valence-band top, and states are counted down to −12 eV, or −17 for Te 5s. A shell may have gaps between its marks, so its centre is a mean and needn't be a level. Weight in a distant band can pull a mark far out, and the centre too.", "The U lowers the filled states of the shell that it acts on and raises the empty ones, so these figures depend on its size.", "The shares of the highest filled and the lowest empty state are means over any states that are degenerate with them. Those within 0.3 eV can differ, since a flatter band nearby can outweigh that state.", "The rest of the states lies in shells that aren't named, such as most elements' outer s, or in no orbital, as between the atoms. Most metals' empty p shells aren't projected on, so their neighbours' counts and shares take in part of that weight.", "These states are calculated without spin–orbit coupling, which would split Te 5p.", "The remaining notes are on the crystal's structure and ground state.", "In our tests on oxides of divalent Mn or Ni, the gap in r²SCAN with a U was mostly too narrow, by up to 1.8 eV.", "r²SCAN+U+rVV10 can choose the wrong magnetic order, or give one to a crystal that really has none."], "caution": "The crystal's structure or ground state is in some doubt; see the notes after the results.", "structure": {"cell": {"a": 4.706, "b": 3.061, "c": 5.292, "beta": 110.82}, "sites": [["Ni", "1a", 0, 0, 0], ["Te", "1f", 0, 0.5, 0.5], ["O", "2m", 0.2397, 0, 0.7201], ["O", "2n", 0.2062, 0.5, 0.2553]], "relaxed_in": "r²SCAN+U+rVV10 (U = 2.4 eV on Ni)", "starting_structure": "a calculated one from the Alexandria database"}, "values": {"filled_shells": {"Ni 3d": {"electrons_per_atom": 8.2, "centre_eV": -2.69, "lower_mark_eV": -5.3, "upper_mark_eV": -1.0}, "Te 5s": {"electrons_per_atom": 0.8, "centre_eV": -10.37, "lower_mark_eV": -11.4, "upper_mark_eV": -8.0}, "Te 5p": {"electrons_per_atom": 1.3, "centre_eV": -6.27, "lower_mark_eV": -7.5, "upper_mark_eV": -3.7}, "O 2p": {"electrons_per_atom": 5.0, "centre_eV": -3.44, "lower_mark_eV": -6.8, "upper_mark_eV": -1.1}}, "shares_within_0.3_eV_of_the_valence_band_top_percent": {"O 2p": 71, "Ni 3d": 26, "Te 5p": 1, "the rest": 2}, "shares_within_0.3_eV_of_the_conduction_band_bottom_percent": {"O 2p": 45, "Te 5s": 28, "Ni 3d": 4, "the rest": 23}, "shares_of_the_highest_filled_state_percent": {"O 2p": 71, "Ni 3d": 27, "Te 5p": 1, "the rest": 1}, "shares_of_the_lowest_empty_state_percent": {"O 2p": 42, "Te 5s": 27, "Ni 3d": 5, "the rest": 26}}, "ground_state": {"method": "r²SCAN+U+rVV10", "program": "our DFT code", "energy_above_hull_meV_per_atom": 159, "magnetic_order": "antiferromagnetic"}, "notes_on_the_results": {"notes": ["The remaining notes are on the crystal's structure and ground state.", "The crystal lies 159 meV per atom above another structure of this formula, one from the Materials Project in space group P2_1/c."]}, "run_times": {"this_property": ["Our DFT code, r²SCAN+U+rVV10 single point with density of states (12 atoms, 120 k-points, 1,260-point k-mesh for the density of states, spin-polarised): 55 s on 16 vCPUs (Intel Xeon)."]}}